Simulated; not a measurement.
{"formula": "Hf4Co3Ir", "space_group": "R-3m", "property": "plasma frequency and Fermi velocity", "method": {"name": "r²SCAN", "program": "The DFT code and BoltzTraP2 26.3.1", "known_error": "In our tests on 28 metals, its plasma frequencies missed the measured ones by 13% in the median and were mostly too high, most of all in the magnets Fe and FeSn, at 1.7 and 2.6 times the measured."}, "notes": ["BoltzTraP2 interpolated the bands from 1248 irreducible k-points. The sums over the Fermi surface are at 300 K, without spin–orbit coupling. The plasma frequency is Drude's, unscreened. All electrons are taken to have one mean free path λ, which isn't calculated. Correlations that make electrons heavier are left out.", "These are the figures of the magnetic order that is given, and can change much with that order.", "The remaining notes are on the crystal's structure and ground state.", "r²SCAN can give a metal moments that are too large, or that the real one lacks, and can choose the wrong order."], "structure": {"cell": {"a": 4.523, "c": 22.192}, "sites": [["Hf", "6c", 0, 0, 0.1231], ["Hf", "6c", 0, 0, 0.373], ["Co", "3a", 0, 0, 0], ["Co", "6c", 0, 0, 0.2503], ["Ir", "3b", 0, 0, 0.5]], "relaxed_in": "r²SCAN", "starting_structure": "a calculated one from the Alexandria database"}, "values": {"plasma_frequency_eV": 3.46, "rms_fermi_velocity_1e5_m_per_s": 4.45, "resistivity_times_mean_free_path_1e-16_ohm_m2": 19.4, "lowest_plasma_frequency_eV": 3.38, "highest_plasma_frequency_eV": 3.59, "resistivity_times_mean_free_path_along_best_axis_1e-16_ohm_m2": 18.0, "resistivity_times_mean_free_path_along_worst_axis_1e-16_ohm_m2": 20.3, "spin_polarisation_of_current_percent": 37}, "ground_state": {"method": "r²SCAN", "program": "dft", "energy_above_hull_meV_per_atom": 0, "magnetic_order": "ferromagnetic"}, "notes_on_the_results": {"notes": ["The plasma frequency is 3.38 eV in the ab plane and 3.59 along c, with a root mean square of 3.46.", "The resistivity times λ is 20.3 × 10⁻¹⁶ Ω m² in the ab plane and 18.0 along c, with a harmonic mean of 19.4.", "The mean plasma frequency is 2.86 eV for the majority spin and 1.94 eV for the minority spin, which add in squares. In these sums the two spins have 0.31 and 0.07 states per eV and atom, with root-mean-square velocities of 4.09 and 5.75 × 10⁵ m/s. With one relaxation time, the current's spin polarisation is 37%, in favour of the majority spin."]}, "run_times": {"this_property": ["r²SCAN single point with band energies, 8 runs (8 atoms, 864 k-points, spin-polarised): from 23 s (bands at 58 k-points) to 45 s (bands at 320 k-points) on 16 vCPUs (AMD EPYC), summing to 4.7 min.", "BoltzTraP2, band interpolation and Boltzmann transport, 4 runs (8 atoms, 8 bands): from 5 s (58 irreducible k-points) to 11 s (1,248 irreducible k-points) on 4 vCPUs (AMD EPYC), summing to 28 s.", "Together these used 77 vCPU-minutes."]}}